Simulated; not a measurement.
{"formula": "KSm(SO4)2·H2O", "space_group": "P2_1/c", "property": "Bader charges", "method": {"name": "r²SCAN, with Bader's analysis of the density", "program": "our DFT code", "known_error": "In our tests on ten compounds of lanthanides with 4f in the core, our DFT code's charge on the lanthanide was 0.03 to 0.08 e higher than VASP's, and no other element's differed by more."}, "notes": ["Sites are numbered by element in the order of the structure's list, and are given only where an element's atoms differ by 0.05 e or more.", "A Bader charge is not an oxidation state: in a salt it's usually smaller, and in an alloy it also counts how the atoms share the space.", "Our own script averages the atoms' charges, and gives any maximum of the density on a bond between two like atoms of a non-metal or metalloid to those atoms.", "The remaining notes are on the crystal's structure and ground state.", "Sm is calculated as trivalent, with its 4f electrons held in the core, so their moment and levels are left out. Its PAW file is pslibrary's, regenerated with an added f projector that was set by agreement with VASP.", "Sm's empty 4f level may really lie below the conduction band, and narrow the gap.", "The gap in r²SCAN is usually too narrow, unless a real 4f level lies inside it."], "structure": {"cell": {"a": 9.995, "b": 8.466, "c": 10.274, "beta": 118.54}, "sites": [["K", "4e", 0.2144, 0.1863, 0.1907], ["Sm", "4e", 0.265, 0.658, 0.033], ["H", "4e", 0.2765, 0.5166, 0.4301], ["H", "4e", 0.4064, 0.5018, 0.5923], ["S", "4e", 0.0499, 0.6307, 0.1766], ["S", "4e", 0.4794, 0.6832, 0.8896], ["O", "4e", 0.0539, 0.7447, 0.0683], ["O", "4e", 0.0695, 0.7124, 0.3111], ["O", "4e", 0.0988, 0.0502, 0.3896], ["O", "4e", 0.1774, 0.5185, 0.2129], ["O", "4e", 0.3048, 0.545, 0.5321], ["O", "4e", 0.3309, 0.6013, 0.8359], ["O", "4e", 0.4049, 0.079, 0.6143], ["O", "4e", 0.4603, 0.6813, 0.2904], ["O", "4e", 0.476, 0.2612, 0.959]], "relaxed_in": "r²SCAN", "starting_structure": "a calculated one from the Materials Project"}, "values": {"mean_charges_e": {"K": 0.91, "Sm": 2.37, "H": 0.63, "S": 4.09, "O": -1.41}, "charges_of_unlike_sites_e": {"O1": -1.42, "O2": -1.44, "O3": -1.44, "O4": -1.43, "O5": -1.24, "O6": -1.43, "O7": -1.44, "O8": -1.44, "O9": -1.43}, "mean_basin_volumes_Å3": {"K": 20.1, "Sm": 14.7, "H": 2.2, "S": 3.4, "O": 15.6}}, "ground_state": {"method": "r²SCAN", "program": "our DFT code", "energy_above_hull_meV_per_atom": 2, "magnetic_order_without_4f_moments": "none"}, "notes_on_the_results": {"notes": ["The basins leave out 2% of the cell, where the density is under 0.001 electrons per bohr³."]}, "run_times": {"this_property": ["Our DFT code, r²SCAN single point with Bader charges (60 atoms, 60 k-points): 58 s on 16 vCPUs (AMD EPYC)."]}}